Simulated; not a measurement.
{"formula": "Cu3ZnGe", "space_group": "P-1", "property": "orbital make-up of the electronic states", "method": {"name": "r²SCAN, with Löwdin's projections of the states", "program": "our DFT code", "known_error": "In our tests on 61 crystals, our DFT code and VASP agreed within 0.05 eV on a centre and 1 point on a share nine times in ten, but another choice of orbitals often changes a share by 10 to 60% of itself, and typically moves a centre by 0.1 eV, or by 0.3 for an early metal's d and 0.7 for a metal's p."}, "notes": ["Our DFT code projects the states on free atoms' orbitals, made orthogonal by Löwdin's method, and our own script averages over energy, so counts and shares are approximate.", "A shell's centre is the mean energy of the middle 80% of its filled states, over all its element's atoms, and its marks are the means around their 10% and 90% points. Its count includes its share of the bonds, so a formally empty shell has one too.", "In our tests against measurement (in arXiv:1505.05245 and arXiv:2007.11150), r²SCAN put the d states of Zn and Cd 1.6 to 3.2 eV too high.", "Energies are from the Fermi level, and states are counted down to −12 eV, or −17 for Zn 3d, Ge 4s and Ge 4p. A shell may have gaps between its marks, so its centre is a mean and needn't be a level. Weight in a distant band can pull a mark far out, and the centre too.", "Densities of states are of both spins, and are converged to about 5%, except beside narrow peaks and in dips. Those at the Fermi level are averaged over about 0.1 eV, so beside a steep edge they take in its tail."], "caution": "Some of these results are doubtful; see the notes after them.", "values": {"filled_shells": {"Cu 3d": {"electrons_per_atom": 9.8, "centre_eV": -3.43, "lower_mark_eV": -4.7, "upper_mark_eV": -2.4}, "Zn 3d": {"electrons_per_atom": 10.0, "centre_eV": -7.84, "lower_mark_eV": -8.0, "upper_mark_eV": -7.2}, "Ge 4s": {"electrons_per_atom": 1.6, "centre_eV": -8.91, "lower_mark_eV": -11.3, "upper_mark_eV": -2.2}, "Ge 4p": {"electrons_per_atom": 3.4, "centre_eV": -3.97, "lower_mark_eV": -7.6, "upper_mark_eV": -0.8}}, "states_at_the_fermi_level_per_eV_per_atom": 0.24, "mean_states_per_eV_per_atom_in_ranges_from_the_fermi_level": {"−1.5 to 0 eV": 0.32, "−0.3 to 0 eV": 0.22, "0 to 0.3 eV": 0.26, "0 to 1.5 eV": 0.25}, "shares_at_the_fermi_level_percent": {"Ge 4p": 29, "Cu 3d": 20, "Ge 4s": 4, "Zn 3d": 1, "the rest": 46}, "states_at_the_fermi_level_per_eV_per_atom_of_its_element": {"Cu 3d": 0.077, "Zn 3d": 0.007, "Ge 4s": 0.053, "Ge 4p": 0.35}}, "structure": {"cell": {"a": 4.459, "b": 4.853, "c": 6.797, "alpha": 86.84, "beta": 85.05, "gamma": 65.63}, "sites": [["Cu", "2i", 0.0115, 0.1922, 0.361], ["Cu", "2i", 0.2935, 0.4394, 0.9132], ["Cu", "2i", 0.4499, 0.2675, 0.5509], ["Zn", "2i", 0.1256, 0.6518, 0.2729], ["Ge", "2i", 0.4212, 0.8944, 0.8143]], "relaxed_in": "r²SCAN", "starting_structure": "a calculated one from the Alexandria database"}, "ground_state": {"method": "r²SCAN", "program": "our DFT code", "energy_above_hull_meV_per_atom": 84, "magnetic_order": "none"}, "notes_on_the_results": {"notes": ["Within 1.5 eV of the Fermi level the density of states, per eV and atom and averaged over about 0.1 eV, is highest (0.44) at the lower end of that range. Within 1.5 eV of the Fermi level it is lowest (0.20) at +0.45 eV.", "The rest of the states lies in shells that aren't named, such as most elements' outer s, or in no orbital, as between the atoms. At the Fermi level it is so large that the named shells are a poor description. Most metals' empty p shells aren't projected on, so their neighbours' counts and shares take in part of that weight."]}, "run_times": {"this_property": ["Our DFT code, r²SCAN single point with density of states (10 atoms, 432 k-points, 2,400-point k-mesh for the density of states): 2.8 min on 16 vCPUs (Intel Xeon)."]}}